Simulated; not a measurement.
{"formula": "ScCu8", "space_group": "I4/mmm", "property": "Bader charges", "method": {"name": "r²SCAN, with Bader's analysis of the density", "program": "our DFT code", "known_error": "In our tests on over 100 crystals, our DFT code's and VASP's mean charges of an element differed by 0.01 e in the median, and by about 0.3 e at most, in perchlorates, where our DFT code's match a calculation with all the electrons."}, "notes": ["Sites are numbered by element in the order of the structure's list, and are given only where an element's atoms differ by 0.05 e or more.", "A Bader charge is not an oxidation state: in a salt it's usually smaller, and in an alloy it also counts how the atoms share the space.", "Our own script averages the atoms' charges, and gives any maximum of the density on a bond between two like atoms of a non-metal or metalloid to those atoms.", "Electrons between the atoms, as in an electride, count as an atom's unless the density has a maximum there."], "structure": {"cell": {"a": 7.737, "c": 3.772}, "sites": [["Sc", "2a", 0, 0, 0], ["Cu", "8h", 0.3257, 0.3257, 0], ["Cu", "8i", 0.3405, 0, 0]], "relaxed_in": "r²SCAN", "starting_structure": "a calculated one from the Alexandria database"}, "values": {"mean_charges_e": {"Sc": 1.56, "Cu": -0.2}, "charges_of_unlike_sites_e": {"Cu1": -0.27, "Cu2": -0.12}, "mean_basin_volumes_Å3": {"Sc": 9.8, "Cu": 12.9}}, "ground_state": {"method": "r²SCAN", "program": "our DFT code", "energy_above_hull_meV_per_atom": 90, "magnetic_order": "none"}, "run_times": {"this_property": ["Our DFT code, r²SCAN single point with Bader charges (9 atoms, 1,029 k-points): 41 s on 4 vCPUs (Intel Xeon)."]}}